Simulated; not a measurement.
{"formula": "NbCoSi", "space_group": "Pnma", "property": "electron–phonon coupling and superconductivity", "method": {"name": "Harmonic phonons and their coupling to the electrons by linear response in r²SCAN, without spin–orbit coupling, and then the isotropic Eliashberg equations, with an assumed μ* of 0.13, the conventional value (arXiv:cond-mat/9604124), which we take at the phonons' root mean square energy", "program": "dft", "known_error": "In our tests on 39 superconductors it gave 0.3 to 5.5 times the measured transition temperature, and typically 1.3 times, on 20 its λ was typically 1.5 times the value inferred from experiment, and a few metals that hardly superconduct, or don't, got transitions of up to 12 K."}, "notes": ["The mesh of phonons stands for a supercell 12 Å wide. The electrons' smearing of 0.4 eV, with which the phonons were calculated, can hide a weak charge-density wave. For the sums over the Fermi surface, the phonons and their coupling were interpolated onto a much denser mesh.", "A transition temperature of zero means that none was found down to 0.1 K."], "caution": "Some of these results are doubtful; see the notes after them.", "structure": {"cell": {"a": 6.214, "b": 3.638, "c": 6.998}, "sites": [["Nb", "4c", 0.0192, 0.25, 0.1805], ["Co", "4c", 0.14, 0.25, 0.5634], ["Si", "4c", 0.276, 0.25, 0.8835]], "relaxed_in": "r²SCAN", "starting_structure": "a calculated one from the Materials Project"}, "values": {"electron_phonon_coupling_lambda": 0.11, "lambda_by_the_element_that_moves": {"Nb": 0.05, "Co": 0.04, "Si": 0.02}, "three_lowest_branches_share_of_lambda_percent": 9, "most_strongly_coupled_share_of_the_zone_that_gives_half_of_lambda_percent": 23, "superconducting_temperature_K": 0.0, "superconducting_temperature_at_other_mu_star_K": {"0.10": 0, "0.16": 0}, "superconducting_temperature_anisotropic_K": 0.0, "sommerfeld_coefficient_with_phonon_enhancement_mJ_per_K2_per_mol_of_formula_units": 2.0, "states_of_both_spins_at_fermi_level_per_eV_per_atom": 0.25, "plasma_energy_eV": 1.6, "root_mean_square_fermi_speed_1e6_m_per_s": 0.23, "coupling_weighted_logarithmic_mean_phonon_energy_meV": 27, "coupling_weighted_root_mean_square_phonon_energy_meV": 30, "lambda_times_mean_square_phonon_energy_meV2": 100, "phonon_energy_below_which_half_of_lambda_lies_meV": 27, "highest_phonon_energy_meV": 56}, "ground_state": {"method": "r²SCAN", "program": "dft", "energy_above_hull_meV_per_atom": 0, "magnetic_order": "none"}, "notes_on_the_results": {"notes": ["With an eighth of the points on the mesh for the Fermi surface, λ comes out within 1%. The full mesh's density of states is within 3% of the converged one. The phonons' own mesh wasn't refined. At q = (0, 0, 0.5), q = (0, 0.5, 0.5), q = (0.5, 0, 0) and q = (0.5, 0.5, 0) in the reciprocal axes of the cell that is given, where a distortion would double the primitive cell, the phonons are merely interpolated, so an instability there could be missed."]}, "run_times": {"this_property": ["r²SCAN single point (12 atoms, 60 k-points): 9 s on 4 vCPUs (Intel Xeon).", "r²SCAN single point (12 atoms, 588 k-points): 7 s on 16 vCPUs (AMD EPYC).", "r²SCAN relaxation (12 atoms, 250 k-points, 2 steps): 5 s on 16 vCPUs (AMD EPYC).", "r²SCAN DFPT electron–phonon coupling with its ground state, Boltzmann resistivity and Eliashberg equations (12 atoms, 216 k-points, 8-point q-mesh, 4,096-point fine k- and q-mesh): 55 min on 60 vCPUs (Intel Xeon).", "Together these used 55 vCPU-hours."]}}